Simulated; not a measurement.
{"formula": "ScTi2Pt3", "space_group": "P2/m", "property": "relaxed structure and formation energy", "method": {"name": "r²SCAN", "program": "our DFT code", "known_error": "On alloys and other crystals with few anions or none in our tests, it missed measured formation enthalpies by 0.05 eV per atom and volumes by 1.5% on average. Its competing phases and elements may have used any of our builds. Put on one zero, their energies agreed within 0.13 meV per atom in nine of ten, but about one magnetic run in fifty ended in another state."}, "notes": ["A learned potential took the relaxation's first steps, and DFT finished it. No distortion of lower symmetry was looked for, except any that an order of spins or orbitals brings, so the crystal may be unstable against one.", "The values with spin–orbit coupling rest on a further run, with no atom moved and the spins started along c. All the others leave it out. In our tests on six compounds, our DFT code and VASP differed by 0.01 eV per atom on average in the coupling's effect on the formation energy.", "The hull is built from a list of measured and predicted phases of these elements, in the same method. Most of those were relaxed by a learned potential and then loosely by DFT, which in a few left the potential's cell as it was.", "In our tests the cohesive energies of 22 transition metals missed by 0.4 eV per atom on average, and a compound carries its elements' errors in proportion.", "The states at the Fermi level are averaged over about 0.1 eV.", "A label such as Ti1 counts that element's sites, in the structure's order.", "The formation energy is relative to hcp Sc (ferromagnetic in r²SCAN, unlike the real metal; the moments lower that metal by about 40 meV per Sc atom), ω-Ti (lower in r²SCAN than its usual form) and fcc Pt.", "Our list of phases has no other structure of this formula, so none was compared.", "r²SCAN can give a metal moments that are too large, or that the real one lacks, and can choose the wrong order."], "structure": {"cell": {"a": 4.83, "b": 5.739, "c": 7.31, "beta": 107.02}, "sites": [["Sc", "2m", 0.2747, 0, 0.6609], ["Ti", "1a", 0, 0, 0], ["Ti", "1b", 0, 0.5, 0], ["Ti", "2n", 0.2568, 0.5, 0.6491], ["Pt", "2j", 0.5, 0.2545, 0], ["Pt", "4o", 0.2381, 0.256, 0.319]], "relaxed_in": "r²SCAN", "before_relaxation": {"source": "a calculated one from the Alexandria database", "space_group": "P2/m", "cell": {"a": 4.723, "b": 6.171, "c": 7.22, "beta": 108.89}, "sites": [["Sc", "2m", 0.2914, 0, 0.662], ["Ti", "1a", 0, 0, 0], ["Ti", "1b", 0, 0.5, 0], ["Ti", "2n", 0.2674, 0.5, 0.645], ["Pt", "2j", 0.5, 0.2592, 0], ["Pt", "4o", 0.2248, 0.2588, 0.3137]]}}, "values": {"formation_energy_eV_per_atom": -1.054, "energy_above_hull_meV_per_atom": 61, "cohesive_energy_eV_per_atom": 6.13, "band_gap_eV": 0.0, "states_at_fermi_level_per_eV_per_atom": 0.58, "unenhanced_sommerfeld_coefficient_mJ_per_K2_per_mol_of_atoms": 1.37, "density_g_per_cm3": 12.45, "volume_Å3_per_atom": 16.14, "magnetic_order": "antiferromagnetic", "kind_of_order_is_decided_in_this_method": true, "net_moment_μB_per_formula_unit": 0.0, "formation_energy_with_spin_orbit_eV_per_atom": -1.043, "band_gap_with_spin_orbit_eV": 0.0, "states_at_fermi_level_with_spin_orbit_per_eV_per_atom": 0.57, "dimensions_of_bonding": 3, "is_polar": false, "nearest_neighbours_Å": {"Ti–Pt": 2.67, "Sc–Pt": 2.74}, "neighbours": {"Sc": "8 Pt at 2.74 to 2.92 Å, 3 Ti (2 at 2.87 and 1 at 3.14 Å) and 1 Sc at 2.99 Å [anticuboctahedron]", "Ti1": "8 Pt (4 at 2.71 and 4 at 2.82 Å), 2 Ti at 2.87 Å and 2 Sc at 3.14 Å [cuboctahedron]", "Ti2": "8 Pt (4 at 2.67 and 4 at 2.80 Å) and 4 Ti (2 at 2.87 and 2 at 3.16 Å) [cuboctahedron]", "Ti3": "8 Pt at 2.76 to 2.86 Å, 2 Ti at 2.78 and 3.16 Å and 2 Sc at 2.87 Å [anticuboctahedron]", "Pt1": "6 Ti (2 at 2.80, 2 at 2.82 and 2 at 2.86 Å), 2 Sc at 2.81 Å and 4 Pt (1 at 2.82, 1 at 2.92 and 2 at 2.96 Å) [cuboctahedron]", "Pt2": "5 Ti at 2.67 to 2.84 Å, 3 Sc (1 at 2.74, 1 at 2.86 and 1 at 2.92 Å) and 4 Pt at 2.80 to 3.08 Å [anticuboctahedron]"}, "lowest_mixture_of_other_formulas": [{"formula": "Sc2TiPt3", "space_group": "Immm", "share_of_atoms": 0.5, "formation_energy_eV_per_atom": -1.225, "structure_is_from": "Alexandria"}, {"formula": "TiPt", "space_group": "P2_1/m", "share_of_atoms": 0.5, "formation_energy_eV_per_atom": -1.005, "structure_is_by_analogy": true}], "energy_above_that_mixture_meV_per_atom": 61}, "run_times": {"relaxation_and_ground_state": ["The learned potential PET-MAD, first guess at the structure, which DFT may not use (12 atoms): 9 s on 4 vCPUs (Intel Xeon).", "Our DFT code, r²SCAN single point, 2 runs (12 atoms): 33 s (48 k-points, spin-polarised) and 35 s (162 k-points, light settings) on 4 vCPUs (Intel Xeon).", "Our DFT code, r²SCAN single point, 41 runs (spin-polarised): from 8 s (12 atoms, 162 k-points, light settings) to 4.7 min (24 atoms, 90 k-points, light settings) on 16 vCPUs, summing to 32 min.", "Our DFT code, r²SCAN relaxation, 9 runs (spin-polarised): from 32 s (12 atoms, 200 k-points, 7 steps) to 3.6 min (24 atoms, 240 k-points, 5 steps) on 16 vCPUs, summing to 15 min.", "Our DFT code, r²SCAN single point, 2 runs (12 atoms, 162 k-points, spin-polarised, light settings): 36 to 89 s each on 16 vCPUs.", "Our DFT code, r²SCAN single point with band energies (24 atoms, 240 k-points, bands at 182 k-points, spin-polarised): 2.4 min on 16 vCPUs (Intel Xeon).", "Our DFT code, r²SCAN single point with density of states (24 atoms, 60 k-points, 480-point k-mesh for the density of states, spin-polarised): 50 s on 16 vCPUs (AMD EPYC).", "Our DFT code, r²SCAN+SOC single point with density of states (24 atoms, 60 k-points, 480-point k-mesh for the density of states): 5.0 min on 16 vCPUs (Intel Xeon).", "Together these used 15 vCPU-hours."]}}